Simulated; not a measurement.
{"formula": "Zr2FeIr", "space_group": "P4/mmm", "property": "orbital make-up of the electronic states", "method": {"name": "r²SCAN, with Löwdin's projections of the states", "program": "our DFT code", "known_error": "In our tests on 61 crystals, our DFT code and VASP agreed within 0.05 eV on a centre and 1 point on a share nine times in ten, but another choice of orbitals often changes a share by 10 to 60% of itself, and typically moves a centre by 0.1 eV, or by 0.3 for an early metal's d and 0.7 for a metal's p."}, "notes": ["Our DFT code projects the states on free atoms' orbitals, made orthogonal by Löwdin's method, and our own script averages over energy, so counts and shares are approximate.", "A shell's centre is the mean energy of the middle 80% of its filled states, over all its element's atoms, and its marks are the means around their 10% and 90% points. Its count includes its share of the bonds, so a formally empty shell has one too.", "Energies are from the Fermi level, and states are counted down to −12 eV, or −17 for Zr 4d. A shell may have gaps between its marks, so its centre is a mean and needn't be a level. Weight in a distant band can pull a mark far out, and the centre too.", "Densities of states are of both spins, and are converged to about 5%, except beside narrow peaks and in dips. Those at the Fermi level are averaged over about 0.1 eV, so beside a steep edge they take in its tail.", "The rest of the states lies in shells that aren't named, such as most elements' outer s, or in no orbital, as between the atoms. Most metals' empty p shells aren't projected on, so their neighbours' counts and shares take in part of that weight.", "These states are calculated without spin–orbit coupling, which would split Ir 5d.", "The remaining notes are on the crystal's structure and ground state.", "r²SCAN puts the magnetic metals Cr, Fe and Co too low in energy beside many of their compounds, so one that has been made can seem unstable, most of all where that element is among its competing phases.", "r²SCAN can give a metal moments that are too large, or that the real one lacks, and can choose the wrong order."], "structure": {"cell": {"a": 3.242, "c": 6.521}, "sites": [["Zr", "2g", 0, 0, 0.2413], ["Fe", "1c", 0.5, 0.5, 0], ["Ir", "1d", 0.5, 0.5, 0.5]], "relaxed_in": "r²SCAN", "starting_structure": "a calculated one from the Alexandria database"}, "values": {"filled_shells": {"Zr 4d": {"electrons_per_atom": 3.1, "centre_eV": -2.69, "lower_mark_eV": -4.8, "upper_mark_eV": -0.7}, "Fe 3d": {"electrons_per_atom": 6.9, "centre_eV": -1.77, "lower_mark_eV": -3.2, "upper_mark_eV": -0.6}, "Ir 5d": {"electrons_per_atom": 8.0, "centre_eV": -3.44, "lower_mark_eV": -4.7, "upper_mark_eV": -1.6}}, "states_at_the_fermi_level_per_eV_per_atom": 0.53, "mean_states_per_eV_per_atom_in_ranges_from_the_fermi_level": {"−1.5 to 0 eV": 0.88, "−0.3 to 0 eV": 0.58, "0 to 0.3 eV": 0.61, "0 to 1.5 eV": 0.85}, "shares_at_the_fermi_level_percent": {"Zr 4d": 41, "Ir 5d": 24, "Fe 3d": 18, "the rest": 16}, "states_at_the_fermi_level_per_eV_per_atom_of_its_element": {"Zr 4d": 0.44, "Fe 3d": 0.39, "Ir 5d": 0.5}}, "ground_state": {"method": "r²SCAN", "program": "our DFT code", "energy_above_hull_meV_per_atom": 95, "magnetic_order": "ferromagnetic"}, "notes_on_the_results": {"notes": ["Within 1.5 eV of the Fermi level the density of states, per eV and atom and averaged over about 0.1 eV, is highest (1.37) at the lower end of that range. Within 1.5 eV of the Fermi level it is lowest (0.52) at −0.05 eV.", "The remaining notes are on the crystal's structure and ground state.", "Another structure of this formula, one built by analogy with a form of Hf₂FeIr, in space group Fm-3m, lies 36 meV per atom below the crystal."]}, "run_times": {"this_property": ["Our DFT code, r²SCAN single point with density of states (4 atoms, 726 k-points, 4,000-point k-mesh for the density of states, spin-polarised): 58 s on 4 vCPUs (Intel Xeon)."]}}